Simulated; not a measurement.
{"formula": "Ti4MnN2", "space_group": "Cmcm", "property": "electric field gradients and quadrupole couplings", "method": {"name": "r²SCAN", "program": "dft", "known_error": "In our tests on 74 crystals, none a known magnet or with a U, 83 quadrupole couplings lay typically 10% from the measured ones, but small ones can be far off, and in four salts with nearly degenerate d orbitals Fe's Mössbauer splittings were mostly 1.6 to 3 times too large."}, "notes": ["The gradients are for atoms at rest. Vzz is the tensor's principal value of largest size. A coupling is the size of eQVzz/h, for the isotope's tabulated quadrupole moment Q (Stone, IAEA, INDC(NDS)-0833, 2021). A site's number counts its element's sites in the structure's order.", "The gradients are those of the magnetic state, whose order, uneven filling of the orbitals or slight distortion can give a site a gradient or an asymmetry that the structure's symmetry forbids. Where it makes a site's atoms differ, the largest is given. An NQR line leaves out the hyperfine field of that order, which would split it.", "The remaining notes are on the crystal's structure and ground state.", "r²SCAN can give a metal moments that are too large, or that the real one lacks, and can choose the wrong order."], "caution": "Some of these results are doubtful; see the notes after them.", "values": {"sites": {"Ti1": {"Vzz_1e21_V_per_m2": 1.72, "asymmetry": 0.58, "isotope": "49Ti", "quadrupole_coupling_size_MHz": 10.3, "highest_NQR_line_MHz": 2.12}, "Ti2": {"Vzz_1e21_V_per_m2": 2.47, "asymmetry": 0.34, "isotope": "49Ti", "quadrupole_coupling_size_MHz": 14.7, "highest_NQR_line_MHz": 3.12}, "Ti3": {"Vzz_1e21_V_per_m2": 1.8, "asymmetry": 0.65, "isotope": "49Ti", "quadrupole_coupling_size_MHz": 10.8, "highest_NQR_line_MHz": 2.2}, "Mn": {"Vzz_1e21_V_per_m2": 2.62, "asymmetry": 0.69, "Vzz_axis": "along a", "isotope": "55Mn", "quadrupole_coupling_size_MHz": 20.9, "highest_NQR_line_MHz": 5.81}, "N": {"Vzz_1e21_V_per_m2": 0.3, "asymmetry": 0.87, "isotope": "14N", "quadrupole_coupling_size_MHz": 0.146, "highest_NQR_line_MHz": 0.142}}}, "structure": {"cell": {"a": 3.019, "b": 10.266, "c": 10.829}, "sites": [["Ti", "4a", 0, 0, 0], ["Ti", "4c", 0, 0.4237, 0.25], ["Ti", "8f", 0, 0.2662, 0.6078], ["Mn", "4c", 0, 0.1073, 0.25], ["N", "8f", 0, 0.3655, 0.0581]], "relaxed_in": "r²SCAN", "starting_structure": "a calculated one from the Alexandria database"}, "ground_state": {"method": "r²SCAN", "program": "dft", "energy_above_hull_meV_per_atom": 82, "magnetic_order": "antiferromagnetic"}, "notes_on_the_results": {"notes": ["By Löwdin's projections, Mn's d orbitals hold 5.85 electrons, and dxy + dx²−y² − (dxz + dyz)/2 − dz² is +0.03, with z along the axis of Vzz. These counts move charge from anions to cations, so they compare only between sites with like neighbours, and to about 0.03 electron. A positive imbalance makes Vzz more positive, but uneven p orbitals, which aren't counted, often outweigh it.", "At Ti1, Ti2, Ti3 and N, a coarser mesh of k-points may change the gradient by up to a quarter, or by 0.04 × 10²¹ V/m² where it is small.", "Where the asymmetry is near 1, Vzz's sign and axis say little."]}, "run_times": {"this_property": ["r²SCAN single point with electric field gradients, 2 runs (28 atoms, spin-polarised): 58 s (162 k-points) and 4.3 min (312 k-points) on 16 vCPUs.", "r²SCAN single point (28 atoms, 288 k-points, spin-polarised): 5.0 min on 16 vCPUs (Intel Xeon).", "Together these used 2.7 vCPU-hours."]}}